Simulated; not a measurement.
{"formula": "BaMgS2", "space_group": "Pmmn", "property": "phonon spectrum", "method": {"name": "harmonic phonons by finite displacements in r²SCAN+rVV10", "program": "The DFT code for the forces and phonopy 4.13 for the interpolation, with our own scripts for the force constants and sums", "known_error": "In our tests of r²SCAN on insulators without moments, the highest optical frequency at Γ, without any longitudinal shift, was typically 1.3% from the measured one (91 crystals) and the entropy at 298 K 1.2% (62), with nine in ten within about 6 and 4%, but one soft polar mode was 30% too low."}, "notes": ["The force constants are from frozen waves at 10 distinct wavevectors, on a superlattice that is at least 13 Å across.", "The LO–TO splitting is from Born charges and ε∞ found by perturbation theory with r²SCAN.", "The optical frequencies at Γ are without the shift of the longitudinal modes.", "The sums over the modes are given whether or not the crystal survives to each temperature, and leave out anharmonicity and thermal expansion.", "An instability between the calculated wavevectors could be missed, as could a weak one to a uniform strain.", "The Debye temperature is that of a Debye spectrum with the same mean frequency, and can lie far from the usual one, which rests on the sound waves.", "The dispersion's lines are in the reciprocal axes of the conventional cell, and run from Γ up to the wave that doubles the primitive cell. A point with * is interpolated, which is least sure for the lowest branches, and can make a real mode imaginary. At ζ = 0 the longitudinal modes have their shift for that direction.", "Wavevectors q are in the reciprocal axes of the conventional cell.", "The remaining notes are on the crystal's structure and ground state.", "The gap in r²SCAN+rVV10 is typically 20 to 30% too narrow, by our tests."], "values": {"has_imaginary_modes": false, "highest_frequency_cm-1": 390, "optical_frequencies_at_gamma_cm-1": [58, 61, 91, 94, 96, 120, 120, 133, 159, 168, 169, 193, 196, 220, 273, 275, 294, 305, 321, 350, 357], "highest_longitudinal_frequency_at_gamma_cm-1": 390, "frequencies_at_zone_boundary_cm-1": {"q = (0, 0, 1/2)": [31, 41, 44, 47, 76, 93, 95, 96, 115, 125, 138, 153, 169, 174, 192, 196, 233, 262, 273, 294, 305, 357, 365, 382], "q = (1/2, 1/2, 0)": [62, 62, 80, 80, 97, 97, 132, 132, 166, 166, 184, 184, 193, 193, 193, 193, 248, 248, 306, 306, 324, 324, 330, 330], "q = (1/2, 1/2, 1/2)": [63, 63, 85, 85, 98, 98, 142, 142, 155, 155, 185, 185, 192, 192, 195, 195, 248, 248, 309, 309, 323, 323, 326, 326], "q = (1/2, 0, 1/2)": [64, 64, 74, 74, 99, 99, 137, 137, 147, 147, 181, 181, 188, 188, 204, 204, 259, 259, 293, 293, 319, 319, 331, 331], "q = (1/2, 0, 0)": [64, 64, 78, 78, 107, 107, 130, 130, 147, 147, 176, 176, 188, 188, 214, 214, 255, 255, 290, 290, 323, 323, 331, 331], "q = (0, 1/2, 0)": [66, 66, 70, 70, 98, 98, 124, 124, 138, 138, 156, 156, 197, 197, 229, 229, 281, 281, 282, 282, 315, 315, 347, 347], "q = (0, 1/2, 1/2)": [67, 67, 75, 75, 108, 108, 123, 123, 131, 131, 157, 157, 207, 207, 216, 216, 273, 273, 281, 281, 315, 315, 358, 358]}, "dispersion_cm-1": {"(ζ, 0, 0)": {"ζ = 0": [0, 0, 0, 58, 61, 91, 95, 96, 120, 133, 157, 159, 168, 169, 193, 196, 220, 275, 294, 305, 321, 343, 350, 357], "ζ = 1/8*": [21, 30, 44, 62, 69, 86, 95, 112, 129, 133, 160, 162, 170, 180, 192, 196, 219, 269, 296, 308, 318, 341, 347, 355], "ζ = 1/4*": [45, 50, 65, 80, 81, 86, 109, 129, 131, 149, 161, 172, 176, 190, 195, 206, 220, 260, 293, 314, 316, 333, 337, 349], "ζ = 3/8*": [60, 66, 67, 79, 97, 105, 129, 131, 132, 157, 166, 178, 183, 189, 201, 221, 233, 263, 278, 317, 319, 322, 327, 341], "ζ = 1/2": [64, 64, 78, 78, 107, 107, 130, 130, 147, 147, 176, 176, 188, 188, 214, 214, 255, 255, 290, 290, 323, 323, 331, 331]}, "(0, ζ, 0)": {"ζ = 0": [0, 0, 0, 58, 61, 94, 96, 103, 120, 120, 133, 159, 169, 193, 196, 208, 220, 273, 275, 294, 321, 350, 357, 380], "ζ = 1/8*": [24, 25, 42, 60, 67, 93, 100, 117, 121, 122, 130, 165, 169, 190, 203, 207, 233, 272, 274, 293, 322, 345, 353, 380], "ζ = 1/4*": [44, 46, 65, 67, 79, 94, 112, 123, 128, 129, 149, 169, 172, 176, 206, 240, 248, 264, 276, 289, 324, 336, 340, 377], "ζ = 3/8*": [60, 60, 67, 73, 91, 97, 120, 125, 131, 141, 152, 166, 188, 188, 211, 247, 263, 278, 281, 285, 316, 326, 334, 365], "ζ = 1/2": [66, 66, 70, 70, 98, 98, 124, 124, 138, 138, 156, 156, 197, 197, 229, 229, 281, 281, 282, 282, 315, 315, 347, 347]}, "(0, 0, ζ)": {"ζ = 0": [0, 0, 0, 58, 61, 91, 94, 96, 120, 120, 159, 166, 168, 169, 193, 196, 220, 273, 277, 294, 305, 350, 357, 390], "ζ = 1/8*": [9, 12, 23, 57, 60, 91, 94, 97, 118, 122, 158, 161, 169, 170, 193, 197, 222, 273, 275, 294, 305, 352, 357, 389], "ζ = 1/4*": [18, 24, 46, 53, 57, 92, 95, 100, 117, 124, 151, 155, 169, 171, 192, 197, 227, 270, 273, 294, 305, 357, 357, 387], "ζ = 3/8*": [27, 34, 48, 52, 66, 93, 95, 99, 116, 125, 142, 153, 169, 173, 192, 197, 231, 264, 273, 294, 305, 357, 363, 384], "ζ = 1/2": [31, 41, 44, 47, 76, 93, 95, 96, 115, 125, 138, 153, 169, 174, 192, 196, 233, 262, 273, 294, 305, 357, 365, 382]}}, "density_of_states": {"bin_width_cm-1": 20, "percent_of_modes": [0, 1, 3, 11, 8, 4, 9, 6, 8, 10, 5, 3, 5, 4, 5, 5, 6, 5, 2, 0]}, "mean_frequency_cm-1": 189, "mean_frequency_by_element_cm-1": {"Ba": 84, "Mg": 255, "S": 209}, "debye_temperature_of_the_mean_frequency_K": 363, "widest_gap_cm-1": 0, "zero_point_energy_meV_per_atom": 35.2, "vibrational_free_energy_meV_per_atom": {"50 K": 35, "100 K": 31, "200 K": 13, "298 K": -15, "600 K": -144, "1000 K": -373}, "vibrational_entropy_J_per_K_mol_atoms": {"50 K": 3.5, "100 K": 10.6, "200 K": 23.1, "298 K": 31.9, "600 K": 48.6, "1000 K": 61.2}, "isochoric_heat_capacity_J_per_K_mol_atoms": {"50 K": 6.7, "100 K": 14.4, "200 K": 21.0, "298 K": 23.0, "600 K": 24.4, "1000 K": 24.8}, "isochoric_specific_heat_at_298_K_J_per_g_K": 0.407, "mean_on_site_force_constant_N_per_m": {"Ba": 66, "Mg": 102, "S": 93}, "rms_displacement_along_one_axis_at_298_K_Å": {"Ba": 0.103, "Mg": 0.096, "S": 0.1}, "rms_displacement_along_one_axis_at_0_K_Å": {"Ba": 0.041, "Mg": 0.057, "S": 0.055}, "rms_displacement_by_axis_at_298_K_Å": {"Ba": {"a": 0.099, "b": 0.112, "c": 0.098}, "Mg": {"a": 0.105, "b": 0.09, "c": 0.094}, "S": {"a": 0.107, "b": 0.093, "c": 0.098}}}, "structure": {"origin_choice": 2, "cell": {"a": 4.22, "b": 5.037, "c": 9.474}, "sites": [["Ba", "2a", 0.25, 0.25, 0.1738], ["Mg", "2a", 0.25, 0.25, 0.5869], ["S", "2a", 0.25, 0.25, 0.8474], ["S", "2b", 0.25, 0.75, 0.5609]], "relaxed_in": "r²SCAN+rVV10", "starting_structure": "a calculated one from the Open Quantum Materials Database"}, "ground_state": {"method": "r²SCAN+rVV10", "program": "dft", "energy_above_hull_meV_per_atom": 18, "magnetic_order": "none"}, "notes_on_the_results": {"notes": ["The zone's boundary is listed only where a wave doubles the cell. The softest mode there has 57% of its kinetic energy on Ba, 29% on S and 13% on Mg, and moves the atoms mostly along a.", "The spectrum has no gap wider than 6 cm⁻¹."]}, "run_times": {"this_property": ["r²SCAN+rVV10 single point, 9 runs (8 atoms, 128 k-points): 12 to 23 s each on 4 vCPUs (AMD EPYC), summing to 2.9 min.", "r²SCAN+rVV10 single point, 40 runs: from 9 s (16 atoms, 64 k-points) to 25 s (32 atoms, 32 k-points) on 16 vCPUs (AMD EPYC), summing to 9.3 min.", "r²SCAN DFPT permittivity and Born charges with their ground state (8 atoms, 80 k-points, further k-points of its own for the field's response): 13 s on 16 vCPUs (AMD EPYC).", "phonopy, phonon spectrum and thermal properties from given force constants (8 atoms): 2 s on 4 vCPUs (AMD EPYC).", "phonopy, phonon density of states from given force constants (8 atoms): 2 s on 4 vCPUs (AMD EPYC).", "phonopy, phonon dispersion from given force constants (8 atoms): 2 s on 4 vCPUs (AMD EPYC).", "Together these used 2.8 vCPU-hours."]}}